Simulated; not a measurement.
{"material": "amorphous Si₆₄Mg₂₇Ca₉ oxynitride with 23% N", "nominal_atomic_percent": {"Ca": 3.64, "Mg": 10.93, "N": 13.69, "O": 45.84, "Si": 25.9}, "how_its_cells_were_made": "The learned potential PET-MAD-S 1.6 cooled 6 melts of about 102 atoms (starting temperature 3700 to 4200 K) at 80 to 92 K/ps, with its pressure corrected to DFT's, to 45% of their starting temperature, and then to 300 K in a few ps. VASP, in r²SCAN+rVV10 without spin, then relaxed each glass's atoms and volume at 0 K. Springs kept the hot anions from pairing. So fast a quench leaves more disorder than a real glass has, and the composition may really crystallise or unmix.", "cell": "Number 4 of 6. One cell's values scatter about the glass's.", "atoms_in_the_cell": {"Ca": 4, "Mg": 11, "N": 14, "O": 46, "Si": 26}, "structure": {"method": "A learned potential's quench, last relaxed in r²SCAN+rVV10 by our DFT code.", "cubic_cell_side_angstrom": 10.755, "positions_angstrom": {"Ca": [[2.47, 0.67, 2.88], [0.29, 9.93, 8.83], [7.6, 3.08, 7.51], [6.76, 7.99, 3.46]], "Mg": [[3.08, 3.46, 8.27], [8.65, 4.67, 9.94], [0.31, 6.82, 0.02], [0.39, 8.24, 5.44], [2.14, 3.55, 0.12], [7.78, 5.93, 5.6], [2.8, 7.92, 3.04], [6.71, 0.52, 2.99], [10.45, 1.04, 5.94], [4.21, 5.5, 2.43], [8.49, 9.13, 0.84]], "N": [[5.68, 3.28, 0.87], [5.06, 4.85, 4.07], [2.02, 8.95, 1.42], [7.61, 5.65, 3.47], [8.11, 5.76, 7.59], [9.31, 2.66, 9.57], [4.14, 3.34, 6.51], [7.03, 2.8, 3.23], [6.5, 4.73, 9.31], [5.13, 10.02, 8.52], [2.49, 10.21, 9.64], [3.79, 7.44, 7.95], [9.72, 9.85, 5.29], [4.29, 8.29, 10.55]], "O": [[7.34, 0.97, 9.06], [0.95, 4.47, 5.37], [7.82, 1.6, 0.86], [6.81, 8.07, 0.99], [5.94, 10.02, 4.24], [5.75, 6.09, 6.76], [7.45, 10.04, 6.99], [4.06, 0.47, 5.63], [6.3, 7.53, 8.85], [0.97, 3.65, 2.74], [9.28, 10.57, 10.36], [0.96, 1.77, 4.64], [3.79, 4.2, 9.91], [5.0, 0.86, 2.12], [4.7, 8.3, 5.59], [3.19, 9.59, 3.97], [3.38, 5.88, 5.7], [5.17, 5.86, 0.68], [3.48, 1.39, 8.0], [4.62, 1.22, 10.26], [3.04, 2.34, 1.31], [9.83, 6.38, 9.38], [1.07, 5.12, 0.58], [8.36, 4.21, 1.29], [0.07, 1.16, 7.82], [10.21, 8.22, 1.1], [7.31, 3.9, 5.38], [0.0, 10.34, 2.73], [10.49, 3.86, 7.55], [10.26, 5.78, 2.47], [2.94, 3.45, 4.22], [8.77, 1.12, 3.66], [1.7, 5.67, 7.81], [9.3, 8.41, 7.63], [8.23, 9.64, 2.77], [10.35, 6.35, 6.54], [5.96, 1.42, 7.08], [1.73, 7.68, 9.7], [0.79, 8.04, 3.57], [8.83, 2.08, 5.92], [2.33, 5.96, 2.7], [9.44, 3.7, 3.79], [1.42, 2.93, 9.23], [7.88, 7.86, 5.46], [4.67, 7.5, 2.43], [1.3, 8.31, 7.18]], "Si": [[2.67, 8.88, 10.65], [6.59, 6.02, 8.22], [4.38, 6.94, 6.42], [9.38, 10.37, 3.66], [1.33, 3.28, 4.29], [1.02, 5.18, 2.19], [4.49, 9.81, 4.87], [6.58, 4.33, 3.96], [2.11, 7.29, 8.12], [9.37, 6.77, 7.88], [8.55, 1.24, 10.16], [5.31, 7.53, 0.93], [3.84, 0.3, 9.19], [4.56, 1.9, 0.99], [0.52, 8.84, 2.17], [7.22, 2.97, 1.53], [8.93, 4.9, 2.78], [0.55, 5.04, 6.81], [8.4, 2.6, 4.45], [3.92, 4.35, 5.18], [5.29, 4.5, 10.46], [10.73, 2.58, 8.61], [4.89, 8.36, 8.94], [8.52, 9.08, 6.27], [6.49, 0.13, 7.96], [4.39, 1.69, 6.65]]}}, "density": {"method": "The volume that VASP's r²SCAN+rVV10 gave after the learned potential's quench.", "known_error": "It was 4% from the measured density (root mean square) in 45 oxide glasses and dense films.", "g_per_cm3": 2.79}, "thermal_conductivity": {"method": "Calculated by the harmonic theory of Allen and Feldman, in r²SCAN+rVV10 without spin, by our plane-wave PAW DFT code. That relaxed the cell's atoms again at its volume, to 0.003 eV/Å, and found its force constants by perturbation theory, at 500 eV and Γ. They were interpolated to 4×4×4 wavevectors, with the long-ranged forces of the Born charges. A mode's diffusivity sums its couplings to the others by the heat flux, and we gave that sum's delta function a Gaussian's standard deviation of 1.5 meV, which is four spacings of the lower half of the modes. The modes have Bose–Einstein statistics, and the structure is frozen at every temperature. Anharmonicity, the long free paths of sound waves, any electrons' heat and a film's interfaces are left out.", "known_error": "It usually reads low, and it failed its check on films. For about 55 bulk oxide glasses at room temperature, it gave a median 0.8 of the measured value, and 0.65 to 1.1 for eight in ten. About a quarter of those were measured as diffusivities, which we multiplied by our own heat capacities. For 19 oxide and nitride films the median was 0.8 too, but that range was 0.5 to 1.6, and it predicted the changes between one laboratory's films no better than assuming none. In–Zn and In–Ga–Zn oxides read 0.45 to 0.75, and no oxide of Hf or Zr could be checked. Other temperatures are nearly unchecked, and the cold values can be much lower still, as Si₃N₄'s was at 100 K.", "at_300_k_w_per_m_k": 1.08, "along_x_y_and_z_at_300_k_w_per_m_k": [1.08, 1.07, 1.09], "by_temperature_w_per_m_k": {"100 K": 0.493, "150 K": 0.723, "200 K": 0.884, "250 K": 0.998, "300 K": 1.08, "400 K": 1.19, "500 K": 1.26, "600 K": 1.31}}, "dielectric_response": {"method": "Perturbation theory in r²SCAN+rVV10 by our DFT code, on a shifted 2×2×2 mesh, with the ions' part from the harmonic modes at Γ. One soft mode can dominate that part in a cell.", "known_error": "These weren't themselves checked against measurements. In 356 oxide cells both constants were a median 2% above those of a method in VASP, whose static constant erred by about 25% against measured oxides. That one was 1.6 to 1.8 times too high for five of nine films with much La or Zr, and only 0.4 to 0.6 of the four highest measured constants, those of Nb₂O₅, SrTa₂O₆, LaLuO₃ and a bismuth borate.", "electronic_dielectric_constant": 2.84, "static_dielectric_constant": 7.68, "mean_born_charges_e": {"Ca": 2.41, "Mg": 2.03, "N": -2.13, "O": -1.81, "Si": 3.13}}, "run_times": ["r²SCAN+rVV10 relaxation, perturbation theory with a field and Allen–Feldman sums in our DFT code (101 atoms): 546 s on 16 vCPUs (AMD EPYC)."]}